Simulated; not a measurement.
{"material": "amorphous Si₆₉Al₃₁ oxynitride with 28% N", "family": "silicate glasses and oxynitrides", "design": {"base": "Si", "second": "Al", "second_percent": 31, "third": null, "third_percent": 0, "fourth": null, "fourth_percent": 0, "nitrogen": 28}, "nominal_atomic_percent": {"Al": 11.84, "N": 17.31, "O": 44.5, "Si": 26.35}, "method": "One cell of this glass, which learned potentials quenched from the melt and DFT then relaxed. One cell's values scatter about the glass's. Springs kept the hot anions from pairing. So fast a quench leaves more disorder than a real glass has, and the composition may really crystallise or unmix. VASP then calculated the cells in r²SCAN+rVV10 at one k-point, without spin. A cell counts as relaxed if no force is over 0.15 eV/Å. A learned potential proposes how the ions follow a strain or a field, and directions in which it slides are pinned. That can leave one cell's modulus a fifth too high. The moduli are Voigt's averages, an upper bound. Neighbours are counted within 1.32 times the cation's usual distance to its three nearest anions, and their means are over the cations. The mean bond length averages each kind of bond's median. The formation energy is from the elements' crystals and molecules, whose runs had their own cutoff and k-meshes, with no correction. The electrons' responses are plain r²SCAN's. The spectrum is of independent electrons on a finer mesh, with the empty bands raised by HSE06's shift. Tauc's line is fitted where α is 30,000 to 200,000 per cm, and no gap is given where it ends well below the cells' lowest transitions. The index is at 633 nm, from ε∞ in a finite field, with that spectrum's dispersion.", "check_against_measurements": {"summary": "Against measurements on dense films and bulk glasses of oxides and oxynitrides, this method's mean error, and its root-mean-square error in a change, were: density 1% low and 5% (45 cases); Young's modulus 18% low and 21% (29 cases); index 1% high and 3% (34 cases); dielectric constant κ 3% low and 37% (76 cases); Tauc gap 13% low and 23% (31 cases, and 1 with no value). Over amorphous materials of all sorts, they were 1% high and 2% for 50 bond lengths, and 1% high and 13% for 53 coordination numbers. No formation energy or thermal conductivity was compared.", "properties": {"density": {"bar": "met", "least_change_taken_as_resolved": "12%"}, "Young's modulus": {"bar": "missed, with an error in a change of 21% (23% among films), against a bar of 11% and 64% for predicting no change", "least_change_taken_as_resolved": "26%"}, "refractive index": {"bar": "missed, with an error in a change of 4.1% among films, against a bar of 3.5% and 19% for predicting no change", "least_change_taken_as_resolved": "7%"}, "dielectric constant κ": {"bar": "missed, with an error in a change of 37% (45% among films), against a bar of 15% and 90% for predicting no change", "least_change_taken_as_resolved": "57%"}, "Tauc gap": {"bar": "missed, with an error in a change of 23%, against a bar of 9% and 39% for predicting no change", "least_change_taken_as_resolved": "26%"}, "mean bond length": {"bar": "missed, with an error in a change of 2.7% among films, against a bar of 2% and 22% for predicting no change", "least_change_taken_as_resolved": "4%"}, "mean coordination number": {"bar": "missed, with an error in a change of 13% (15% among films), against a bar of 10% and 69% for predicting no change", "least_change_taken_as_resolved": "17%"}}}, "atoms_in_the_cell": {"Al": 11, "N": 17, "O": 45, "Si": 27}, "density_g_per_cm3": 2.778, "youngs_modulus_gpa": 112.259, "mean_coordination": 4.079, "mean_bond_length_angstrom": 1.716, "formation_energy_ev_per_atom": -2.432, "bulk_modulus_gpa": 72.394, "shear_modulus_gpa": 45.209, "failures": [], "structure_from_the_learned_potential": {"cubic_cell_side_angstrom": 10.674, "positions_angstrom": {"Al": [[5.882, 7.18, 9.972], [9.763, 3.963, 2.037], [8.979, 0.906, 1.817], [9.022, 8.1, 10.204], [3.533, 4.047, 5.415], [0.738, 10.594, 7.546], [4.857, 4.653, 8.092], [0.405, 2.682, 10.491], [8.106, 5.922, 1.228], [7.882, 5.935, 8.171], [9.042, 7.163, 5.49]], "N": [[4.538, 9.744, 5.145], [9.723, 0.373, 6.959], [0.247, 4.231, 3.481], [5.738, 1.146, 4.566], [3.512, 10.274, 10.523], [1.55, 9.995, 6.046], [4.982, 8.002, 0.689], [6.976, 9.904, 6.732], [10.603, 7.173, 9.943], [9.477, 4.996, 0.571], [5.467, 7.457, 6.019], [2.674, 7.393, 5.669], [4.887, 10.158, 2.335], [1.405, 8.886, 3.815], [1.219, 9.654, 9.08], [6.44, 5.171, 7.346], [8.784, 9.708, 9.174]], "O": [[2.414, 1.062, 8.197], [3.446, 5.158, 7.076], [5.798, 0.871, 10.633], [6.665, 3.287, 10.147], [7.308, 3.446, 4.72], [8.004, 7.418, 7.015], [6.588, 8.081, 2.973], [4.015, 7.808, 3.41], [8.381, 4.945, 2.805], [4.254, 3.824, 0.512], [4.859, 0.797, 7.238], [10.308, 2.837, 5.794], [7.666, 6.86, 9.786], [8.315, 1.208, 0.077], [9.342, 5.234, 5.319], [1.902, 6.264, 2.729], [10.189, 2.368, 1.376], [8.484, 7.742, 1.319], [9.395, 5.225, 8.45], [1.263, 5.002, 5.946], [1.474, 6.87, 7.932], [2.422, 8.518, 1.457], [5.173, 5.519, 9.63], [3.183, 2.53, 6.142], [10.574, 1.318, 9.437], [7.22, 6.113, 4.828], [1.937, 3.773, 1.515], [8.22, 10.156, 2.581], [7.42, 1.282, 8.415], [7.804, 2.051, 2.607], [2.104, 1.863, 10.57], [4.993, 4.879, 5.054], [10.641, 7.634, 5.963], [4.338, 3.025, 8.469], [8.941, 7.958, 3.971], [0.751, 4.208, 9.713], [0.166, 0.778, 4.3], [5.829, 8.169, 8.545], [2.927, 4.063, 3.833], [2.814, 7.646, 9.772], [2.84, 0.646, 3.827], [8.319, 1.16, 4.994], [3.919, 1.678, 1.668], [10.098, 10.385, 0.869], [6.423, 5.421, 1.099]], "Si": [[7.218, 1.919, 4.098], [8.013, 4.811, 4.349], [5.216, 8.481, 2.29], [6.987, 1.701, 9.926], [2.226, 0.283, 9.667], [8.148, 8.593, 2.751], [1.276, 7.884, 9.213], [10.288, 5.394, 9.818], [4.6, 0.398, 0.921], [1.529, 10.548, 4.422], [3.71, 1.902, 7.504], [2.184, 6.133, 6.732], [4.433, 0.212, 3.843], [5.649, 0.094, 6.012], [9.823, 1.284, 5.521], [0.045, 4.264, 5.148], [4.174, 8.096, 5.181], [5.966, 5.821, 5.873], [2.29, 7.813, 2.868], [3.082, 2.819, 0.91], [6.531, 8.283, 7.11], [3.453, 8.587, 0.212], [1.781, 4.63, 2.922], [9.581, 0.21, 10.125], [8.239, 10.623, 7.769], [5.678, 4.423, 0.11], [1.268, 8.414, 5.481]]}}, "structure_relaxed_by_dft": {"cubic_cell_side_angstrom": 10.637, "positions_angstrom": {"Al": [[5.867, 7.151, 9.944], [9.673, 3.88, 2.041], [9.004, 0.896, 1.826], [8.991, 8.066, 10.165], [3.511, 4.045, 5.357], [0.755, 10.577, 7.526], [4.828, 4.623, 8.084], [0.439, 2.68, 10.459], [8.101, 5.905, 1.226], [7.844, 5.897, 8.139], [8.989, 7.151, 5.489]], "N": [[4.516, 9.732, 5.108], [9.696, 0.364, 6.942], [0.225, 4.175, 3.467], [5.709, 1.175, 4.52], [3.499, 10.231, 10.478], [1.53, 9.986, 6.007], [4.968, 7.962, 0.691], [6.952, 9.881, 6.698], [10.558, 7.124, 9.913], [9.445, 4.927, 0.565], [5.435, 7.452, 6.006], [2.653, 7.378, 5.654], [4.87, 10.117, 2.325], [1.384, 8.855, 3.791], [1.213, 9.599, 9.041], [6.398, 5.137, 7.312], [8.748, 9.663, 9.148]], "O": [[2.387, 1.049, 8.157], [3.456, 5.144, 7.047], [5.797, 0.861, 10.594], [6.65, 3.281, 10.12], [7.267, 3.472, 4.711], [7.963, 7.397, 7.014], [6.568, 8.053, 2.983], [3.982, 7.786, 3.396], [8.364, 4.963, 2.808], [4.254, 3.835, 0.568], [4.844, 0.8, 7.214], [10.279, 2.821, 5.8], [7.643, 6.816, 9.759], [8.313, 1.2, 0.089], [9.325, 5.224, 5.321], [1.879, 6.223, 2.74], [10.204, 2.319, 1.371], [8.461, 7.724, 1.318], [9.355, 5.179, 8.403], [1.305, 4.965, 5.886], [1.439, 6.801, 7.907], [2.396, 8.457, 1.421], [5.155, 5.499, 9.609], [3.184, 2.535, 6.111], [10.589, 1.29, 9.42], [7.216, 6.132, 4.844], [1.901, 3.764, 1.467], [8.169, 10.148, 2.579], [7.413, 1.291, 8.383], [7.889, 2.113, 2.622], [2.128, 1.857, 10.53], [4.947, 4.922, 4.983], [10.587, 7.621, 5.969], [4.291, 3.005, 8.479], [8.931, 7.95, 3.965], [0.77, 4.186, 9.642], [0.116, 0.777, 4.254], [5.8, 8.16, 8.536], [2.921, 3.991, 3.764], [2.818, 7.595, 9.71], [2.8, 0.655, 3.782], [8.259, 1.18, 5.017], [3.922, 1.672, 1.673], [10.077, 10.309, 0.876], [6.415, 5.419, 1.123]], "Si": [[7.198, 1.949, 4.085], [7.994, 4.827, 4.348], [5.196, 8.444, 2.29], [6.989, 1.697, 9.897], [2.2, 0.277, 9.644], [8.125, 8.575, 2.747], [1.265, 7.835, 9.176], [10.252, 5.349, 9.771], [4.591, 0.387, 0.91], [1.493, 10.519, 4.381], [3.684, 1.894, 7.479], [2.186, 6.11, 6.707], [4.399, 0.237, 3.809], [5.63, 0.116, 5.973], [9.776, 1.275, 5.515], [0.05, 4.237, 5.133], [4.143, 8.088, 5.165], [5.926, 5.817, 5.852], [2.256, 7.777, 2.845], [3.081, 2.815, 0.92], [6.494, 8.273, 7.095], [3.445, 8.54, 0.193], [1.749, 4.586, 2.896], [9.572, 0.187, 10.091], [8.216, 10.585, 7.739], [5.67, 4.42, 0.135], [1.244, 8.398, 5.463]]}}, "run_times": ["melt and quench on the learned potential PET-MAD-S 1.6 (with VASP's single points, to correct its pressure), 6 runs (97 to 102 atoms): 4,432 to 5,865 s each on 4 vCPUs (AMD EPYC, Intel Xeon).", "r²SCAN+rVV10 relaxation in VASP, 6 runs (97 to 102 atoms): 293 to 404 s each on 16 vCPUs (AMD EPYC, Intel Xeon).", "r²SCAN response to a field in VASP, 4 runs (97 to 102 atoms): 632 to 1,568 s each on 16 vCPUs (AMD EPYC, Intel Xeon).", "r²SCAN+rVV10 force constants in VASP, 4 runs (97 to 102 atoms): 353 to 590 s each on 16 vCPUs (AMD EPYC, Intel Xeon).", "r²SCAN+rVV10 elastic constants in VASP, 6 runs (97 to 102 atoms): 682 to 966 s each on 16 vCPUs (AMD EPYC).", "HSE06 levels in VASP, 4 runs (97 to 102 atoms): 112 to 145 s each on 16 vCPUs (AMD EPYC).", "r²SCAN optical spectrum in VASP, 4 runs (97 to 102 atoms): 526 to 947 s each on 16 vCPUs (AMD EPYC)."]}